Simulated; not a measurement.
{"formula": "LiTaO3", "space_group": "R3c", "property": "relaxed structure and ground state", "method": {"name": "BLYP", "program": "dft", "in_general": "The crystal is relaxed with density functional theory in a plane-wave PAW code, using BLYP, a GGA functional, with spin. DFT starts from a learned potential's guess (PET-MAD or PET-OMat) where that lies near the starting structure, and from the starting structure too where the guess goes far. A few collinear magnetic orders are tried wherever a moment survives, and the relaxation keeps the starting symmetry unless such an order lowers it. All this is at 0 K, for perfectly ordered crystals, without zero-point energy, spin–orbit coupling, a Hubbard U or long-range dispersion forces."}, "structure": {"cell": {"a": 5.232, "c": 14.052}, "sites": [["Li", "6a", 0, 0, 0], ["Ta", "6a", 0, 0, 0.2202], ["O", "18b", 0.0496, 0.3413, 0.2893]], "relaxed_in": "BLYP", "starting_structure": "a measured one from the Crystallography Open Database", "before_relaxation": {"space_group": "R3c", "cell": {"a": 5.154, "c": 13.783}, "sites": [["Li", "6a", 0, 0, 0], ["Ta", "6a", 0, 0, 0.2201], ["O", "18b", 0.0495, 0.3434, 0.289]]}}, "values": {"volume_Å3_per_atom": 11.1, "density_g_per_cm3": 7.06, "formation_energy_eV_per_atom": -2.878, "band_gap_eV": 3.71, "least_direct_gap_eV": 3.73, "magnetic_order": "none"}, "measured": ["Measured at 293 K: a = 5.154 Å and c = 13.783 Å (Hsu et al., Acta Crystallographica B, 1997; COD 2101846). The relaxed volume is 5.1% larger. In the measured cell, the relaxed fractional coordinates put every atom within 0.02 Å of its measured place."], "notes_on_the_results": {"notes": ["Relaxed LiTaO₃: space group R3c, 10 atoms in the primitive cell, 11.10 Å³ per atom, 7.06 g/cm³", "Neighbours: Li has 6 O (3 at 2.08 and 3 at 2.35 Å) [LiO₆ octahedron, uneven bonds, angles 72 to 112°]. Ta has 6 O (3 at 1.93 and 3 at 2.11 Å) [TaO₆ octahedron, angles 82 to 97°]. O has 2 Ta at 1.93 and 2.11 Å and 2 Li at 2.08 and 2.35 Å. The shortest Li–Ta distance is 3.09 Å, Li–Li 3.82 Å and Ta–Ta 3.82 Å.", "Formation energy: −2.878 eV per atom, from bcc Li (space group Im-3m), bcc Ta (space group Im-3m) and O₂ molecules.", "Magnetism: no moments survive from a start with parallel spins.", "Band gap (BLYP): 3.71 eV, indirect, from a point near k = (0, 0.04, 0.48) to Γ. At their nearest, the two edges' k-points lie 0.22 Å⁻¹ apart. The least direct gap is 3.73 eV, at Γ. Here k is in the reciprocal axes of the conventional cell."]}, "run_times": {"this_calculation": ["BLYP single point, 2 runs (10 atoms): 4 s (108 k-points, spin-polarised) and 6 s (7×7×7 k-mesh) on 4 vCPUs (AMD EPYC).", "BLYP relaxation (10 atoms, 108 k-points, 8 steps): 6 s on 4 vCPUs (AMD EPYC).", "BLYP single point with band energies, 2 runs (10 atoms, 108 k-points): 3 s (bands at 10 k-points) and 6 s (bands at 66 k-points) on 4 vCPUs (AMD EPYC).", "Together these used 1.7 vCPU-minutes."]}}